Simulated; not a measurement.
{"formula": "Sr2CaP2", "space_group": "Ibam", "property": "point defect", "of": {"defect": "Cr on Ca's site"}, "method": {"name": "HSE06 supercell at one k-point, with the atoms held where r²SCAN+rVV10 left them after a search in PBEsol, and corrected for its size", "program": "VASP 6.6.1, with our DFT code for the band gap and the permittivities, and pydefect 0.10.1 for the correction", "known_error": "Twelve levels of V to Ni in five semiconductors, none an oxide or halide, lay 0.2 eV too near the valence band on average and up to 0.75."}, "notes": ["Charges from +4 to −2 were calculated, in a supercell of 50 atoms whose images lie 11.9 Å apart. There, at one mean-value k-point, away from Γ, VASP relaxed 39 defect structures with PBEsol, and then, with r²SCAN+rVV10, the best at each charge that the defect held. A relaxation stops, often at its first step in the second functional, once it is predicted to gain under 4 meV more in the first or 8 meV in the second, and that gain is counted. One that runs out of steps may have up to 50 meV left. The size correction (after Kumagai and Oba) uses a static permittivity of 11 to 43 by axis.", "Only the nearest neighbours are listed, so longer bonds may be left out.", "The remaining notes are on the crystal's structure and ground state.", "The gap in r²SCAN+rVV10 is typically 20 to 30% too narrow, by our tests."], "caution": "Some of these results are doubtful; see the notes after them.", "structure": {"cell": {"a": 7.665, "b": 11.888, "c": 6.544}, "sites": [["Sr", "8j", 0.1401, 0.3535, 0], ["Ca", "4a", 0, 0, 0.25], ["P", "8j", 0.2471, 0.1105, 0]], "relaxed_in": "r²SCAN+rVV10", "starting_structure": "a calculated one from the Alexandria database"}, "values": {"host_band_gap_eV": 1.96, "stable_charges": [2, 1, 0, -1], "transition_levels": [{"charges": "+2/+1", "above_valence_band_eV": 0.02, "below_conduction_band_eV": 1.94}, {"charges": "+1/0", "above_valence_band_eV": 0.53, "below_conduction_band_eV": 1.43}, {"charges": "0/-1", "above_valence_band_eV": 1.13, "below_conduction_band_eV": 0.83}]}, "ground_state": {"method": "r²SCAN+rVV10", "program": "our DFT code", "energy_above_hull_meV_per_atom": 49, "magnetic_order": "none"}, "notes_on_the_results": {"notes": ["VASP then ran HSE06 on six of the defect's structures and on the perfect cell, with the atoms held. Those are the states that were stable in r²SCAN or might become so, with any other spin that lay lowest in PBEsol but that neither of the two could hold, and the hybrid hasn't tested any other charge. The valence-band top is the perfect cell's highest level, moved by r²SCAN's step from its k-point to the true top, and the gap of 2.0 eV is HSE06's by our DFT code.", "As the Fermi level rises through the gap, the defect's charge goes from +2 to +1, then 0, then −1. (+2/+1) lies 0.02 eV above the valence-band top and 1.94 eV below the conduction-band bottom. (+1/0) lies 0.53 eV above the valence-band top and 1.43 eV below the conduction-band bottom. (0/−1) lies 1.13 eV above the valence-band top and 0.83 eV below the conduction-band bottom.", "Counting from the valence-band top, the study from r²SCAN+rVV10's energies, in the same gap, has (+2/+1) at 0.31 eV; (+1/0) at 0.73 eV; (0/−1) at 1.15 eV.", "At a charge of +2, with two unpaired electrons and 84% of the atoms' spin on one Cr, it has 4 P at 2.35 Å and 2 Ca at 3.25 Å, where Ca had 4 P at 2.83 Å and 2 Ca at 3.27 Å. At a charge of +1, with three unpaired electrons and 89% of the atoms' spin on one Cr, it has 4 P at 2.45 Å and 2 Ca at 3.19 Å, where Ca had 4 P at 2.83 Å and 2 Ca at 3.27 Å. At a charge of 0, with four unpaired electrons and 93% of the atoms' spin on one Cr, it has 4 P at 2.56 to 2.59 Å and 2 Ca at 3.19 Å, where Ca had 4 P at 2.83 Å and 2 Ca at 3.27 Å. At a charge of −1, with five unpaired electrons and 94% of the atoms' spin on one Cr, it has 4 P at 2.71 Å and 2 Ca at 3.15 Å, where Ca had 4 P at 2.83 Å and 2 Ca at 3.27 Å.", "In HSE06 some of the charge is in a band at a charge of −2, so that state is left out.", "Where Cr has a partly filled d or f shell, its levels are less sure, since its structures and spins come from semilocal functionals, and a hybrid too can misplace such a shell. That near the valence-band top, and at so high a charge, (+2/+1) may not lie in the gap at all, given the error of the correction for the cell's size."]}, "run_times": {"this_property": ["Our DFT code, r²SCAN single point, 2 runs (10 atoms): 6 s (32 k-points) and 10 s (144 k-points) on 4 vCPUs (AMD EPYC).", "Our DFT code, r²SCAN single point with band energies, 3 runs (10 atoms): from 7 s (32 k-points, bands at 4 k-points) to 14 s (32 k-points, bands at 63 k-points) on 4 vCPUs, summing to 33 s.", "Our DFT code, HSE06 single point with band energies (10 atoms, 32 k-points, bands at 1 k-point): 48 s on 16 vCPUs (Intel Xeon).", "Our DFT code, r²SCAN DFPT Γ-point phonons, permittivity and Born charges with their ground state (10 atoms, 48 k-points, further k-points of its own for the field's response): 56 s on 16 vCPUs (AMD EPYC).", "Our DFT code, r²SCAN DFPT Γ-point phonons with their ground state (10 atoms, 240 k-points): 97 s on 16 vCPUs (Intel Xeon).", "pydefect, finite-size charge corrections, 46 runs: 2 to 3 s each on 4 vCPUs, summing to 1.8 min.", "Its runs, timed or not, include those on the perfect crystal, and the semilocal search for the defect's structures."]}}